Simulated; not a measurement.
{"formula": "CsTlGeI4", "space_group": "I4mm", "property": "refractive index and optical absorption", "method": {"name": "r²SCAN+rVV10 by independent particles, moved to HSE06's gap, without excitons, local fields, phonons or spin–orbit coupling", "program": "dft", "known_error": "In our tests on 54 crystals with direct gaps over 1.2 eV, it missed the refractive index measured below the gap by 3% on average, while Abbe numbers were about a quarter too high, and absorption near the edge was often only half the measured."}, "notes": ["If p, d or f levels of Tl and I form a band edge, spin–orbit coupling mixes them, which can shrink the spread between polarisations.", "The onsets share the error of HSE06's gap. In our tests on 150 semiconductors to which it gave 1 to 4 eV, HSE06 missed the measured gap by 0.3 eV on average, and was up to about 1 eV too narrow in ionic ones.", "If this is a halide perovskite, its gap with the coupling is far too narrow: in our tests by 0.5 eV with germanium, and in static cubic cells by 1.1 to 2.1 with tin and 1.5 with lead.", "Coordinates of k are in the reciprocal axes of the conventional cell.", "The remaining notes are on the crystal's structure and ground state.", "Without spin–orbit coupling, the gap in r²SCAN+rVV10 of a halide of Tl or Pb is typically about 10% too narrow.", "With spin–orbit coupling a gap in r²SCAN+rVV10 is usually too narrow, so it needn't be nearer the real one than the gap without."], "caution": "Some of these results are doubtful; see the notes after them.", "structure": {"cell": {"a": 5.776, "c": 18.214}, "sites": [["Cs", "2a", 0, 0, 0], ["Tl", "2a", 0, 0, 0.2788], ["Ge", "2a", 0, 0, 0.6461], ["I", "2a", 0, 0, 0.4639], ["I", "2a", 0, 0, 0.8004], ["I", "4b", 0, 0.5, 0.1437]], "relaxed_in": "r²SCAN+rVV10", "starting_structure": "a calculated one from the Alexandria database"}, "values": {"refractive_index_at_long_wavelengths": 2.64, "electronic_permittivity": 6.98, "refractive_index_at_589_nm": 2.86, "refractive_index_at_589_nm_by_polarisation": {"across c": 3.04, "along c": 2.55}, "birefringence_at_long_wavelengths": 0.453, "birefringence_at_589_nm": 0.498, "abbe_number": null, "onset_of_direct_absorption_at_1_per_μm_eV": 1.25, "onset_above_band_gap_eV": 0.01, "onset_of_direct_absorption_at_10_per_μm_eV": 1.75, "direct_absorption_at_589_nm_per_μm": 15, "efficiency_of_an_ideal_solar_cell_0.5_μm_thick_by_direct_absorption_percent": 32.6}, "ground_state": {"method": "r²SCAN+rVV10", "program": "dft", "energy_above_hull_meV_per_atom": 58, "magnetic_order": "none"}, "notes_on_the_results": {"notes": ["Every transition is moved up by 0.30 eV, which makes the least direct gap 1.25 eV, as in HSE06. That is also its band gap, to within 0.02 eV.", "The transition across r²SCAN+rVV10's least direct gap, at the zone-boundary point k = (0.5, 0.5, 0), is allowed: its Kane energy 2|p|²/m is 5.13 eV, as a mean over polarisations (7.7 across c and 0.00 along c). Another strong transition lies only 0.06 eV higher, and isn't counted.", "Some polarisation reaches 1 per μm at 1.25 eV, and at 2.59 eV all of them do, a spread of 1.34 eV. By axis, it is first reached at 1.25 eV across c and 2.59 eV along c.", "Up to 8 eV, the mean ε₂, smoothed by 0.1 eV, has peaks of 6.9 at 2.5 eV, 5.9 at 3.8 eV, 7.1 at 4.5 eV and 4.1 at 7.5 eV.", "Light of 589 nm lies above the direct gap, so the index there is the real part of a complex one, which we haven't tested and which can change fast with the wavelength. The mean index doesn't rise from 656 nm to 486, where it is 2.82 and 2.16, so it has no Abbe number.", "Sunlight (AM1.5G) offers 38.2 mA/cm² above the band gap of 1.24 eV, of which a film 500 nm thick on a mirror, with no reflection at its front, absorbs 37.7. With only the radiative loss of a perfect absorber with that gap, a film's efficiency would be 32.6%.", "Spin–orbit coupling, which is left out, narrows the least direct gap by 0.14 eV, and may move the onsets by as much."]}, "run_times": {"this_property": ["HSE06 single point with band energies (7 atoms, 75 k-points, bands at 3 k-points): 52 s on 16 vCPUs (Intel Xeon).", "r²SCAN+rVV10 single point with independent-particle optics (7 atoms, 75 k-points, 103 bands, k·p interpolation between the k-points): 45 s on 4 vCPUs (Intel Xeon).", "r²SCAN+rVV10 single point with independent-particle optics (7 atoms, 75 k-points, 1 k-point for the optics, 14 empty bands): 41 s on 4 vCPUs (Intel Xeon).", "Together these used 20 vCPU-minutes."]}}